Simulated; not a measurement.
{"formula": "ScRh", "space_group": "Pm-3m", "property": "phonon spectrum", "method": {"name": "harmonic phonons by finite displacements in r²SCAN", "program": "The DFT code for the forces and phonopy 4.13 for the interpolation, with our own scripts for the force constants and sums", "known_error": "In our tests on crystals that r²SCAN makes metals without moments, the entropy at 298 K was typically 2% from the measured one and at worst 13% too low (13 crystals), the highest optical frequency at Γ, without any longitudinal shift, typically 4% and at worst 14% (14), and the zone's boundary wasn't tested."}, "notes": ["The force constants are from frozen waves at 6 distinct wavevectors, on a superlattice that is at least 11 Å across.", "The electrons are smeared by 0.15 eV, which weakens any anomaly that comes from the Fermi surface.", "The sums over the modes are given whether or not the crystal survives to each temperature, and leave out anharmonicity, thermal expansion and the electrons' part.", "The k-points can move a metal's low modes far: in our tests a denser mesh raised one by half in one metal, and made a large imaginary one real in another.", "An instability that the Fermi surface causes between the calculated wavevectors could be missed, as could a weak one to a uniform strain.", "The Debye temperature is that of a Debye spectrum with the same mean frequency, and can lie far from the usual one, which rests on the sound waves.", "The dispersion's lines are in the reciprocal axes of the conventional cell, and run from Γ up to the wave that doubles the primitive cell. A point with * is interpolated, which is least sure for the lowest branches, and can make a real mode imaginary."], "values": {"has_imaginary_modes": false, "highest_frequency_cm-1": 330, "optical_frequencies_at_gamma_cm-1": [195, 195, 195], "frequencies_at_zone_boundary_cm-1": {"X": [131, 131, 147, 147, 162, 330], "M": [136, 136, 137, 152, 266, 266], "R": [158, 158, 158, 271, 271, 271]}, "dispersion_cm-1": {"(ζ, 0, 0)": {"ζ = 0": [0, 0, 0, 195, 195, 195], "ζ = 1/8*": [39, 39, 72, 192, 192, 218], "ζ = 1/4*": [76, 76, 122, 181, 181, 270], "ζ = 3/8*": [109, 109, 152, 164, 164, 314], "ζ = 1/2": [131, 131, 147, 147, 162, 330]}, "(ζ, ζ, 0)": {"ζ = 0": [0, 0, 0, 195, 195, 195], "ζ = 1/8*": [53, 55, 96, 188, 207, 221], "ζ = 1/4": [97, 99, 147, 172, 232, 258], "ζ = 3/8*": [126, 130, 149, 156, 256, 267], "ζ = 1/2": [136, 136, 137, 152, 266, 266]}, "(ζ, ζ, ζ)": {"ζ = 0": [0, 0, 0, 195, 195, 195], "ζ = 1/8*": [67, 67, 111, 203, 203, 222], "ζ = 1/4*": [119, 119, 149, 224, 224, 247], "ζ = 3/8*": [148, 149, 149, 254, 254, 260], "ζ = 1/2": [158, 158, 158, 271, 271, 271]}}, "density_of_states": {"bin_width_cm-1": 20, "percent_of_modes": [0, 0, 1, 2, 3, 7, 17, 22, 6, 8, 5, 6, 7, 10, 3, 2, 0]}, "mean_frequency_cm-1": 178, "mean_frequency_by_element_cm-1": {"Sc": 219, "Rh": 137}, "debye_temperature_of_the_mean_frequency_K": 342, "widest_gap_cm-1": 0, "zero_point_energy_meV_per_atom": 33.1, "vibrational_free_energy_meV_per_atom": {"50 K": 33, "100 K": 30, "200 K": 13, "298 K": -14, "600 K": -140, "1000 K": -368}, "vibrational_entropy_J_per_K_mol_atoms": {"50 K": 2.1, "100 K": 9.2, "200 K": 22.1, "298 K": 31.1, "600 K": 47.9, "1000 K": 60.6}, "isochoric_heat_capacity_J_per_K_mol_atoms": {"50 K": 5.6, "100 K": 15.0, "200 K": 21.6, "298 K": 23.3, "600 K": 24.5, "1000 K": 24.8}, "isochoric_specific_heat_at_298_K_J_per_g_K": 0.315, "mean_on_site_force_constant_N_per_m": {"Sc": 135, "Rh": 120}, "rms_displacement_along_one_axis_at_298_K_Å": {"Sc": 0.073, "Rh": 0.07}, "rms_displacement_along_one_axis_at_0_K_Å": {"Sc": 0.044, "Rh": 0.036}}, "measured": ["Measured: Debye temperature 409 K (CsCl type, calorimetric, extrapolated to 0 K)."], "structure": {"cell": {"a": 3.21}, "sites": [["Sc", "1a", 0, 0, 0], ["Rh", "1b", 0.5, 0.5, 0.5]], "relaxed_in": "r²SCAN", "starting_structure": "a measured one from the Crystallography Open Database"}, "ground_state": {"method": "r²SCAN", "program": "dft", "energy_above_hull_meV_per_atom": 0, "magnetic_order": "none"}, "notes_on_the_results": {"notes": ["The zone's boundary is listed only where a wave doubles the cell. The softest mode there has 100% of its kinetic energy on Rh, and moves the atoms mostly across the wavevector. Rh moves furthest.", "The spectrum has no gap wider than 6 cm⁻¹."]}, "run_times": {"this_property": ["r²SCAN single point (2 atoms, 6,912 k-points): 11 s on 4 vCPUs (AMD EPYC).", "r²SCAN single point, 7 runs: from 18 s (2 atoms, 6,912 k-points) to 56 s (8 atoms, 1,728 k-points) on 16 vCPUs (AMD EPYC), summing to 3.8 min.", "phonopy, phonon spectrum and thermal properties from given force constants (2 atoms): 3 s on 4 vCPUs (AMD EPYC).", "phonopy, phonon density of states from given force constants (2 atoms): 3 s on 4 vCPUs (AMD EPYC).", "phonopy, phonon dispersion from given force constants (2 atoms): 2 s on 4 vCPUs (AMD EPYC).", "Together these used 62 vCPU-minutes."]}}